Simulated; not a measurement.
{"formula": "Pa2CoC2", "space_group": "I4/mmm", "property": "electric field gradients and quadrupole couplings", "method": {"name": "r²SCAN", "program": "dft", "known_error": "In our tests on 74 crystals, none a known magnet or with a U, 83 quadrupole couplings lay typically 10% from the measured ones, but small ones can be far off, and in four salts with nearly degenerate d orbitals Fe's Mössbauer splittings were mostly 1.6 to 3 times too large."}, "notes": ["The gradients are for atoms at rest. Vzz is the tensor's principal value of largest size. A coupling is the size of eQVzz/h, for the isotope's tabulated quadrupole moment Q (Stone, IAEA, INDC(NDS)-0833, 2021).", "Spin–orbit coupling is left out, which can move the gradients at and beside Pa. In our tests it moved some heavy elements' by next to nothing, and Bi's in Bi₂Se₃ by over half.", "The gradients are those of the magnetic state, whose order, uneven filling of the orbitals or slight distortion can give a site a gradient or an asymmetry that the structure's symmetry forbids. Where it makes a site's atoms differ, the largest is given. An NQR line leaves out the hyperfine field of that order, which would split it.", "The remaining notes are on the crystal's structure and ground state.", "Few compounds of Pa have been made, so a missing competing phase is likelier than usual.", "DFT can miss strong correlation in the 5f bands of protactinium, so the real states at the Fermi level may be quite different.", "r²SCAN can give a metal moments that are too large, or that the real one lacks, and can choose the wrong order."], "caution": "Some of these results are doubtful; see the notes after them.", "values": {"sites": {"Pa": {"Vzz_1e21_V_per_m2": null}, "Co": {"Vzz_1e21_V_per_m2": -13.0, "asymmetry": 0.0, "Vzz_axis": "along c (towards a neighbouring C)", "isotope": "59Co", "quadrupole_coupling_size_MHz": 132, "highest_NQR_line_MHz": 28.2}, "C": {"Vzz_1e21_V_per_m2": 0.14, "asymmetry": 0.0}}}, "structure": {"cell": {"a": 3.555, "c": 12.21}, "sites": [["Pa", "4e", 0, 0, 0.3542], ["Co", "2a", 0, 0, 0], ["C", "4e", 0, 0, 0.1636]], "relaxed_in": "r²SCAN", "starting_structure": "a guess, made by putting other elements into another crystal's structure, and relaxing or resizing it with learned potentials"}, "ground_state": {"method": "r²SCAN", "program": "dft", "energy_above_hull_meV_per_atom": 0, "magnetic_order": "antiferromagnetic"}, "notes_on_the_results": {"notes": ["In 10²¹ V/m², Vzz comes out as +40.7 (asymmetry 0.00) at Pa. That isn't given as a value, since the f shell may be partly filled, and this calculation can't be relied on for which of its orbitals are filled.", "By Löwdin's projections, Co's d orbitals hold 7.69 electrons, and dxy + dx²−y² − (dxz + dyz)/2 − dz² is +0.02, with z along the axis of Vzz. These counts move charge from anions to cations, so they compare only between sites with like neighbours, and to about 0.03 electron. A positive imbalance makes Vzz more positive, but uneven p orbitals, which aren't counted, often outweigh it.", "At C, a coarser mesh of k-points may change the gradient by up to a quarter, or by 0.04 × 10²¹ V/m² where it is small."]}, "run_times": {"this_property": ["r²SCAN single point with electric field gradients, 2 runs (10 atoms, spin-polarised): 1.8 min (1,200 k-points) and 4.0 min (2,560 k-points) on 16 vCPUs (Intel Xeon).", "r²SCAN single point (10 atoms, 600 k-points, spin-polarised): 42 s on 16 vCPUs (Intel Xeon).", "Together these used 1.7 vCPU-hours."]}}